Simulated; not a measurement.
{"formula": "Cs2Ce2ScS6", "space_group": "C2/m", "property": "relaxed structure and formation energy", "method": {"name": "r²SCAN+rVV10", "program": "dft", "known_error": "On compounds with a large volume per atom in our tests, it missed measured formation enthalpies by 0.06 eV per atom and volumes by 1.7% on average. Its competing phases and elements may have used any of our builds. Put on one zero, their energies agreed within 0.13 meV per atom in nine of ten, but about one magnetic run in fifty ended in another state."}, "notes": ["A learned potential took the relaxation's first steps, and DFT finished it. No distortion of lower symmetry was looked for, except any that an order of spins or orbitals brings, so the crystal may be unstable against one.", "The hull is built from a list of measured and predicted phases of these elements, in the same method. Most of those were relaxed by a learned potential and then loosely by DFT, which in a few left the potential's cell as it was.", "In our tests the cohesive energies of 22 transition metals missed by 0.4 eV per atom on average, and a compound carries its elements' errors in proportion.", "The states at the Fermi level are averaged over about 0.1 eV.", "A label such as S1 counts that element's sites, in the structure's order.", "The formation energy is relative to bcc Cs, fcc Ce, hcp Sc (ferromagnetic in r²SCAN+rVV10, unlike the real metal; the moments lower that metal by about 40 meV per Sc atom) and orthorhombic S₈.", "Our list of phases has no other structure of this formula, so none was compared.", "r²SCAN leaves the 4f electron of trivalent Ce at the Fermi level, which can make an insulator a metal. A partly filled 4f shell has several states in r²SCAN, and a calculation can end in one that is up to 0.1 eV per atom above the lowest.", "r²SCAN+rVV10 can give a metal moments that are too large, or that the real one lacks, and can choose the wrong order.", "The moment on Ce is the spin alone, without the orbital moment, which opposes the spin and is usually larger."], "caution": "Some of these results are doubtful; see the notes after them.", "values": {"formation_energy_eV_per_atom": -2.063, "energy_above_hull_meV_per_atom": 24, "cohesive_energy_eV_per_atom": 5.06, "band_gap_eV": 0.0, "states_at_fermi_level_per_eV_per_atom": 0.94, "unenhanced_sommerfeld_coefficient_mJ_per_K2_per_mol_of_atoms": 2.21, "density_g_per_cm3": 3.81, "volume_Å3_per_atom": 31.01, "magnetic_order": "ferromagnetic", "kind_of_order_is_decided_in_this_method": false, "net_moment_μB_per_formula_unit": 1.0, "dimensions_of_bonding": 3, "is_polar": false, "nearest_neighbours_Å": {"Sc–S": 2.62, "Ce–S": 2.78, "Cs–S": 3.47}, "neighbours": {"Cs": "6 S (2 at 3.47, 2 at 3.48 and 2 at 3.56 Å)", "Ce": "6 S at 2.78 Å [CeS₆ octahedron, angles 81 to 96°]", "Sc": "6 S (2 at 2.62 and 4 at 2.64 Å) [ScS₆ octahedron, angles 87 to 93°]", "S1": "1 Sc at 2.62 Å, 2 Ce at 2.78 Å and 2 Cs at 3.47 Å", "S2": "1 Sc at 2.64 Å, 2 Ce at 2.78 Å and 2 Cs at 3.48 and 3.56 Å"}, "shortest_distances_of_other_pairs_Å": {"Ce–Ce": 4.0}, "lowest_mixture_of_other_formulas": [{"formula": "CsCeS2", "space_group": "P6_3/mmc", "share_of_atoms": 0.537, "formation_energy_eV_per_atom": -2.132, "structure_is_by_analogy": true}, {"formula": "CsSc3S5", "space_group": "Pnma", "share_of_atoms": 0.273, "formation_energy_eV_per_atom": -2.177, "structure_is_from": "OQMD"}, {"formula": "CsCe2S6", "space_group": "Amm2", "share_of_atoms": 0.156, "formation_energy_eV_per_atom": -1.72, "structure_is_by_analogy": true}, {"formula": "Ce3S5", "space_group": "Pnma", "share_of_atoms": 0.035, "formation_energy_eV_per_atom": -2.321, "structure_is_by_analogy": true}], "energy_above_that_mixture_meV_per_atom": 24}, "structure": {"cell": {"a": 6.984, "b": 12.01, "c": 8.465, "beta": 106.11}, "sites": [["Cs", "4g", 0, 0.1684, 0], ["Ce", "4h", 0, 0.3336, 0.5], ["Sc", "2c", 0, 0, 0.5], ["S", "4i", 0.2547, 0, 0.324], ["S", "8j", 0.2186, 0.1588, 0.6771]], "relaxed_in": "r²SCAN+rVV10", "before_relaxation": {"source": "a calculated one from the Alexandria database", "space_group": "C2/m", "cell": {"a": 7.043, "b": 12.114, "c": 8.527, "beta": 105.97}, "sites": [["Cs", "4g", 0, 0.1677, 0], ["Ce", "4h", 0, 0.3337, 0.5], ["Sc", "2c", 0, 0, 0.5], ["S", "4i", 0.2561, 0, 0.3263], ["S", "8j", 0.2173, 0.1595, 0.6746]]}}, "notes_on_the_results": {"notes": ["Another state ties with parallel spins, which are shown by convention.", "Through its 6 S, Ce shares edges with 3 Ce and 3 Sc. Through its 6 S, Sc shares edges with 6 Ce. That count leaves out Cs.", "The magnetic order is undecided, since the lowest states are too close to rank with confidence.", "Any gap is under 0.05 eV. Its Fermi level lies less than 0.1 eV above a gap of about 1.3 eV, with 1 electron between them for every 11 atoms, and less than 0.1 eV below a gap of about 0.6 eV, with 1 hole between them for every 11 atoms."]}, "run_times": {"relaxation_and_ground_state": ["The learned potential PET-MAD, first guess at the structure, which DFT may not use (11 atoms): 14 s on 4 vCPUs (AMD EPYC).", "r²SCAN+rVV10 single point (11 atoms, 30 k-points, spin-polarised): 2.9 min on 4 vCPUs (Intel Xeon).", "r²SCAN+rVV10 single point, 9 runs (spin-polarised): from 28 s (11 atoms, 96 k-points, light settings) to 5.1 min (11 atoms, 384 k-points) on 16 vCPUs, summing to 15 min.", "r²SCAN+rVV10 relaxation (11 atoms, 108 k-points, spin-polarised, 5 steps): 76 s on 16 vCPUs (AMD EPYC).", "r²SCAN+rVV10 single point, 10 runs: from 12 s (11 atoms, 100 k-points, light settings) to 81 s (22 atoms, 192 k-points, spin-polarised) on 16 vCPUs, summing to 6.2 min.", "r²SCAN+rVV10 single point with band energies, 2 runs (11 atoms, 384 k-points, spin-polarised): 93 s (bands at 219 k-points) and 1.8 min (bands at 20 k-points) on 16 vCPUs (AMD EPYC).", "Together these used 7.0 vCPU-hours."]}}